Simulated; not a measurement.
{"formula": "V2Fe2Au", "space_group": "P4/mbm", "property": "plasma frequency and Fermi velocity", "method": {"name": "r²SCAN", "program": "The DFT code and BoltzTraP2 26.3.1", "known_error": "In our tests on 28 metals, its plasma frequencies missed the measured ones by 13% in the median and were mostly too high, most of all in the magnets Fe and FeSn, at 1.7 and 2.6 times the measured."}, "notes": ["BoltzTraP2 interpolated the bands from 378 irreducible k-points. The sums over the Fermi surface are at 300 K, without spin–orbit coupling. The plasma frequency is Drude's, unscreened. All electrons are taken to have one mean free path λ, which isn't calculated. Correlations that make electrons heavier are left out.", "These are the figures of the magnetic order that is given, and can change much with that order.", "The remaining notes are on the crystal's structure and ground state.", "r²SCAN puts the magnetic metals Cr, Fe and Co too low in energy beside many of their compounds, so one that has been made can seem unstable, most of all where that element is among its competing phases.", "r²SCAN can give a metal moments that are too large, or that the real one lacks, and can choose the wrong order.", "r²SCAN's large moments on V made several metals' volumes over 5% too large in our tests."], "values": {"plasma_frequency_eV": 3.17, "rms_fermi_velocity_1e5_m_per_s": 2.78, "resistivity_times_mean_free_path_1e-16_ohm_m2": 14.9, "lowest_plasma_frequency_eV": 2.55, "highest_plasma_frequency_eV": 4.13, "resistivity_times_mean_free_path_along_best_axis_1e-16_ohm_m2": 9.12, "resistivity_times_mean_free_path_along_worst_axis_1e-16_ohm_m2": 21.8, "spin_polarisation_of_current_percent": -25}, "structure": {"cell": {"a": 6.933, "c": 2.843}, "sites": [["V", "4g", 0.1652, 0.6652, 0], ["Fe", "4h", 0.3696, 0.8696, 0.5], ["Au", "2b", 0, 0, 0.5]], "relaxed_in": "r²SCAN", "starting_structure": "a calculated one from the Alexandria database"}, "ground_state": {"method": "r²SCAN", "program": "dft", "energy_above_hull_meV_per_atom": 226, "magnetic_order": "ferrimagnetic"}, "notes_on_the_results": {"notes": ["The plasma frequency is 2.55 eV in the ab plane and 4.13 along c, with a root mean square of 3.17.", "The resistivity times λ is 21.8 × 10⁻¹⁶ Ω m² in the ab plane and 9.12 along c, with a harmonic mean of 14.9.", "The mean plasma frequency is 1.94 eV for the majority spin and 2.51 eV for the minority spin, which add in squares. In these sums the two spins have 0.15 and 0.53 states per eV and atom, with root-mean-square velocities of 3.63 and 2.49 × 10⁵ m/s. With one relaxation time, the current's spin polarisation is 25%, in favour of the minority spin."]}, "run_times": {"this_property": ["r²SCAN single point with band energies, 5 runs (10 atoms, 600 k-points, spin-polarised): from 22 s (bands at 69 k-points) to 67 s (bands at 320 k-points) on 16 vCPUs (Intel Xeon), summing to 3.4 min.", "BoltzTraP2, band interpolation and Boltzmann transport, 3 runs (10 atoms, 24 bands): from 4 s (69 irreducible k-points) to 7 s (378 irreducible k-points) on 4 vCPUs (AMD EPYC), summing to 16 s.", "Together these used 55 vCPU-minutes."]}}